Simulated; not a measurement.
{"formula": "K2ZnSb(SH)S3", "space_group": "P-1", "property": "Seebeck coefficient against doping and temperature", "of": {"carriers": "electrons"}, "method": {"name": "Boltzmann equation at a constant relaxation time, on HSE06's bands with spin–orbit coupling, as our own script fitted them to its levels and r²SCAN's", "program": "The DFT code and BoltzTraP2 26.3.1", "known_error": "In our only tests with gaps over 1 eV in r²SCAN, on three oxides and TiCoSb, whose gaps reach 2.2 eV, it fell short of all 14 measured coefficients, typically by a third."}, "notes": ["BoltzTraP2 interpolated the bands from 490 k-points that symmetry leaves distinct, and misses further points near the edges by about 2 meV.", "Each mass is that of one parabolic band with as many electrons and the same conductivity or Seebeck coefficient.", "The values without an axis are for grains of all orientations side by side. In so low a symmetry the axes are the conductivity's principal ones, which are found anew at each doping and temperature.", "While one sign of carrier conducts, the coefficient depends on how the relaxation time changes with energy, and not on its length. The second set of values has scattering in proportion to the density of states, which in doped crystals missed measurements by more, nearly always falling short, and sometimes had the wrong sign.", "The highest power factor is sought among the dopings of 10¹⁷ to 10²¹ per cm³ that give the coefficient the carriers' own sign, and leave the Fermi level within 0.5 eV of the gap.", "Doping only moves the Fermi level in the static crystal's bands, which is crude at 10²¹ per cm³. Phonon drag and polarons are left out, and whether the crystal can be so doped or so heated isn't calculated.", "The remaining notes are on the crystal's structure and ground state.", "The gap in r²SCAN is typically 20 to 30% too narrow, by our tests."], "values": {"net_doping_per_cm3": [1e+18, 1e+19, 1e+20, 1e+21], "seebeck_coefficient_microvolt_per_K": {"300 K": [-534, -341, -182, -65], "600 K": [-670, -472, -280, -108], "900 K": [-726, -527, -331, -145]}, "seebeck_coefficient_with_scattering_by_density_of_states_microvolt_per_K": {"300 K": [-432, -238, -66, 6], "600 K": [-561, -363, -173, -35], "900 K": [-638, -440, -245, -87]}, "seebeck_coefficient_by_axis_microvolt_per_K": {"best conducting": {"300 K": [-541, -347, -187, -60], "600 K": [-670, -472, -280, -104], "900 K": [-725, -527, -330, -144]}, "second": {"300 K": [-515, -321, -163, -69], "600 K": [-661, -464, -274, -112], "900 K": [-725, -526, -331, -149]}, "third": {"300 K": [-536, -344, -193, -84], "600 K": [-683, -486, -294, -119], "900 K": [-730, -532, -335, -143]}}, "conductivity_over_relaxation_time_1e18_per_ohm_m_s": {"300 K": [0.028, 0.27, 2.4, 13], "600 K": [0.015, 0.15, 1.4, 10], "900 K": [0.011, 0.11, 1.0, 8.1]}, "conductivity_over_relaxation_time_by_axis_1e18_per_ohm_m_s": {"best conducting": {"300 K": [0.055, 0.54, 4.8, 28], "600 K": [0.031, 0.31, 2.9, 20], "900 K": [0.022, 0.21, 2.1, 16]}, "second": {"300 K": [0.02, 0.19, 1.5, 7.6], "600 K": [0.0097, 0.096, 0.89, 5.9], "900 K": [0.0065, 0.065, 0.63, 4.9]}, "third": {"300 K": [0.009, 0.087, 0.73, 4.9], "600 K": [0.0054, 0.054, 0.51, 3.8], "900 K": [0.0039, 0.039, 0.38, 3.1]}}, "fermi_level_above_the_conduction_band_bottom_eV": {"300 K": [-0.09, -0.03, 0.04, 0.14], "600 K": [-0.27, -0.15, -0.03, 0.12], "900 K": [-0.48, -0.3, -0.12, 0.09]}, "conductivity_mass_in_electron_masses": {"300 K": [1.0, 1.0, 1.2, 2.1], "600 K": [1.8, 1.8, 1.9, 2.8], "900 K": [2.6, 2.6, 2.7, 3.5]}, "seebeck_mass_in_electron_masses": {"300 K": [1.4, 1.4, 1.8, 2.2], "600 K": [2.0, 2.0, 2.0, 2.0], "900 K": [2.0, 2.0, 2.0, 1.9]}, "highest_power_factor_over_relaxation_time_1e10_W_per_m_K2_s": {"300 K": 9.8, "600 K": 15, "900 K": 18}, "doping_at_that_power_factor_per_cm3": {"300 K": 3e+20, "600 K": 4e+20, "900 K": 6e+20}, "seebeck_coefficient_at_that_power_factor_microvolt_per_K": {"300 K": -126, "600 K": -178, "900 K": -187}, "gap_of_these_bands_eV": 3.65}, "structure": {"cell": {"a": 7.101, "b": 7.383, "c": 8.703, "alpha": 78.2, "beta": 89.04, "gamma": 86.51}, "sites": [["K", "2i", 0.205, 0.154, 0.0563], ["K", "2i", 0.268, 0.8866, 0.5828], ["Zn", "2i", 0.2617, 0.6241, 0.2147], ["Sb", "2i", 0.2523, 0.395, 0.6188], ["H", "2i", 0.4009, 0.6319, 0.9069], ["S", "2i", 0.0062, 0.8049, 0.2948], ["S", "2i", 0.2192, 0.6129, 0.9501], ["S", "2i", 0.3041, 0.3216, 0.3589], ["S", "2i", 0.4956, 0.1804, 0.7573]], "relaxed_in": "r²SCAN", "starting_structure": "a calculated one from the Open Quantum Materials Database"}, "ground_state": {"method": "r²SCAN", "program": "dft", "energy_above_hull_meV_per_atom": 0, "magnetic_order": "none"}, "notes_on_the_results": {"notes": ["The bands are r²SCAN's, corrected by a fit to HSE06's own levels at 49 k-points. Near the edges the fit misses a point that is left out of it by about 12 meV, on average.", "The bands have a gap of 3.65 eV, against a gap of 3.11 eV in r²SCAN with spin–orbit coupling.", "Within 0.3 eV of their bottom, the conduction bands have minima at the zone-boundary point k = (0, 0.5, 0) (one valley), at a point near k = (0.37, 0.13, 0.1) (2 valleys, 0.09 eV higher), at the zone-boundary point k = (0.5, 0, 0) (one valley, 0.22 eV higher) and at a point near k = (0, 0.32, 0.25) (2 valleys, 0.22 eV higher). Here k is in the reciprocal axes of the conventional cell. Near the valence band's top the fit misses one of HSE06's own levels by 30 meV. Valleys with a barrier of under 15 meV between them count as one."]}, "run_times": {"this_property": ["r²SCAN+SOC single point with band energies, 9 runs (18 atoms, 24 k-points): from 21 s (bands at 7 k-points) to 2.4 min (bands at 89 k-points) on 16 vCPUs, summing to 12 min.", "Gaussian-process model of a hybrid's correction to the bands, 4 runs: 2 to 6 s each on 4 vCPUs (AMD EPYC), summing to 14 s.", "HSE06+SOC single point with band energies, 4 runs (18 atoms, 12 k-points, light settings): from 1.7 min to 2.2 min (both of those: bands at 12 k-points) on 32 vCPUs (Intel Xeon), summing to 7.8 min.", "BoltzTraP2, band interpolation and Boltzmann transport (18 atoms, 16 bands, 490 irreducible k-points): 7 s on 4 vCPUs (AMD EPYC).", "BoltzTraP2, band interpolation and search for valleys (18 atoms, 16 bands, 490 irreducible k-points): 4 s on 4 vCPUs (AMD EPYC).", "Together these used 7.5 vCPU-hours."]}}